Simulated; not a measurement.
{"formula": "Rb4Au6S5", "space_group": "P-62c", "property": "relaxed structure and formation energy", "method": {"name": "r²SCAN+rVV10", "program": "our DFT code"}, "notes": ["A learned potential took the relaxation's first steps, and DFT finished it. No distortion of lower symmetry was looked for, except any that an order of spins or orbitals brings, so the crystal may be unstable against one.", "The values with spin–orbit coupling rest on a further run, with no atom moved. All the others leave it out. In our tests on six compounds, our DFT code and VASP differed by 0.01 eV per atom on average in the coupling's effect on the formation energy.", "The hull is built from a list of measured and predicted phases of these elements, in the same method. Most of those were relaxed by a learned potential and then loosely by DFT, which in a few left the potential's cell as it was.", "In our tests the cohesive energies of 22 transition metals missed by 0.4 eV per atom on average, and a compound carries its elements' errors in proportion.", "A label such as Rb1 counts that element's sites, in the structure's order.", "The formation energy is relative to bcc Rb, fcc Au and orthorhombic S₈.", "The gap in r²SCAN+rVV10 is typically 20 to 30% too narrow, by our tests.", "With spin–orbit coupling a gap in r²SCAN+rVV10 is usually too narrow, so it needn't be nearer the real one than the gap without."], "caution": "Some of these results are doubtful; see the notes after them.", "values": {"formation_energy_eV_per_atom": -0.715, "energy_above_hull_meV_per_atom": 0, "cohesive_energy_eV_per_atom": 3.49, "band_gap_eV": 1.82, "gap_is_direct": true, "least_direct_gap_eV": 1.82, "density_g_per_cm3": 6.7, "volume_Å3_per_atom": 27.82, "magnetic_order": "none", "formation_energy_with_spin_orbit_eV_per_atom": -0.7, "band_gap_with_spin_orbit_eV": 1.72, "least_direct_gap_with_spin_orbit_eV": 1.72, "dimensions_of_bonding": 3, "is_polar": false, "nearest_neighbours_Å": {"Au–S": 2.31, "Rb–S": 3.25}, "neighbours": {"Rb1": "6 S at 3.47 Å [distorted RbS₆ trigonal prism]", "Rb2": "5 S at 3.25 to 3.74 Å and 4 Au (2 at 3.51 and 2 at 3.53 Å)", "Au": "2 S at 2.31 and 2.33 Å (169° apart)", "S1": "3 Au at 2.33 Å and 3 Rb at 3.25 Å [SAu₃Rb₃ octahedron, angles 85 to 96°]", "S2": "2 Au at 2.31 Å (88° apart) and 5 Rb at 3.29 to 3.74 Å"}, "shortest_distances_of_other_pairs_Å": {"Au–Au": 3.2}, "lowest_mixture_of_other_formulas": [{"formula": "RbAuS", "space_group": "Cmcm", "share_of_atoms": 0.6, "formation_energy_eV_per_atom": -0.852, "structure_is_from": "the Materials Project"}, {"formula": "RbAu3S2", "space_group": "P-3m1", "share_of_atoms": 0.4, "formation_energy_eV_per_atom": -0.469, "structure_is_by_analogy": true}], "energy_above_that_mixture_meV_per_atom": -15}, "measured": ["Measured at an unlisted temperature: a = 9.983 Å and c = 9.950 Å (Klepp and Weithaler, Journal of Alloys and Compounds, 1996; COD 1510581). The relaxed volume is 2.8% smaller. In the measured cell, the relaxed fractional coordinates put every atom within 0.07 Å of its measured place.", "Measured: volume 28.63 Å³/atom (diffraction)."], "structure": {"cell": {"a": 9.891, "c": 9.851}, "sites": [["Rb", "2a", 0, 0, 0], ["Rb", "6h", 0.0676, 0.4199, 0.25], ["Au", "12i", 0.1659, 0.7148, 0.5874], ["S", "4f", "1/3", "2/3", 0.0435], ["S", "6h", 0.2615, 0.2301, 0.25]], "relaxed_in": "r²SCAN+rVV10", "before_relaxation": {"source": "a measured one from the Crystallography Open Database", "space_group": "P-62c", "cell": {"a": 9.983, "c": 9.95}, "sites": [["Rb", "2a", 0, 0, 0], ["Rb", "6h", 0.0729, 0.4189, 0.25], ["Au", "12i", 0.1706, 0.7147, 0.5911], ["S", "4f", "1/3", "2/3", 0.041], ["S", "6h", 0.2637, 0.2247, 0.25]]}}, "notes_on_the_results": {"notes": ["Learned potentials relaxed some other structures of this formula and put them higher, and DFT didn't calculate them, so one may still be lower. The nearest is in space group P31m, and is estimated to lie about 10 meV per atom higher.", "The relaxed crystal is itself among the listed phases, one from the Materials Project, and the Materials Project or the COD lists a sample in its space group.", "No moments survive from a start with parallel spins.", "The band gap is direct, at Γ.", "Its band edges weren't searched for again with spin–orbit coupling, so its gap with that may be too wide."], "on_the_method": {"known_error": "On compounds with a large volume per atom in our tests, it missed measured formation enthalpies by 0.06 eV per atom and volumes by 1.7% on average. Its competing phases and elements may have used any of our builds. Put on one zero, their energies agreed within 0.13 meV per atom in nine of ten, but about one magnetic run in fifty ended in another state."}}, "run_times": {"relaxation_and_ground_state": ["Our DFT code, r²SCAN+rVV10 single point, 2 runs (30 atoms): 19 s (3×3×3 k-mesh, spin-polarised) and 19 s (4×4×4 k-mesh) on 16 vCPUs (AMD EPYC).", "Our DFT code, r²SCAN+rVV10 single point (30 atoms, 2×2×2 k-mesh): 16 s on 4 vCPUs (AMD EPYC).", "Our DFT code, r²SCAN+rVV10 relaxation (30 atoms, 3×3×3 k-mesh, 5 steps): 27 s on 16 vCPUs (AMD EPYC).", "Our DFT code, r²SCAN+rVV10 single point with band energies, 2 runs (30 atoms, 3×3×3 k-mesh): 18 s (bands at 3 k-points) and 45 s (bands at 39 k-points) on 16 vCPUs (AMD EPYC).", "Our DFT code, r²SCAN+rVV10+SOC single point with band energies (30 atoms, 2×2×2 k-mesh, bands at 11 k-points): 41 s on 16 vCPUs (AMD EPYC).", "Together these used 46 vCPU-minutes."]}}